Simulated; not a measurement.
{"formula": "Sc12Mg3Zr", "space_group": "P4/mmm", "property": "altermagnetism and spin splitting", "method": {"name": "r²SCAN", "program": "dft", "known_error": "Its classing of a given order agreed with a second analysis for all 137 antiferromagnets in our tests, so it is as sure as the calculated order and structure."}, "notes": ["The remaining notes are on the crystal's structure and ground state.", "r²SCAN can give a metal moments that are too large, or that the real one lacks, and can choose the wrong order."], "caution": "The crystal's structure or ground state is in some doubt; see the notes after the results.", "values": {"is_altermagnet": false, "largest_spin_moment_within_a_sphere_μB": 0.54}, "structure": {"cell": {"a": 4.619, "c": 18.349}, "sites": [["Sc", "1a", 0, 0, 0], ["Sc", "1b", 0, 0, 0.5], ["Sc", "2g", 0, 0, 0.2475], ["Sc", "4i", 0, 0.5, 0.1258], ["Sc", "4i", 0, 0.5, 0.3784], ["Mg", "1c", 0.5, 0.5, 0], ["Mg", "2h", 0.5, 0.5, 0.2506], ["Zr", "1d", 0.5, 0.5, 0.5]], "relaxed_in": "r²SCAN", "starting_structure": "a calculated one from the Alexandria database"}, "ground_state": {"method": "r²SCAN", "program": "dft", "energy_above_hull_meV_per_atom": 56, "magnetic_order": "antiferromagnetic", "kind_of_order_is_decided_in_this_method": false}, "notes_on_the_results": {"notes": ["In the calculated order, spins are parallel out to 3.33 Å, and opposed in all of the Sc5–Sc5 pairs at 4.46 Å and in none of the Sc1–Sc3 pairs at 4.54 Å. An element's sites are numbered as they come in the structure. The real crystal's pattern can be another.", "It isn't an altermagnet, since a translation takes one spin's atoms to the other's, which makes the two spins' bands the same at every k-point. None of the orders that were searched is one.", "The remaining notes are on the crystal's structure and ground state.", "The magnetic order is undecided, since the lowest states are too close to rank with confidence."]}}